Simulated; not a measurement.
{"formula": "InGa2N3", "space_group": "Cmc2_1", "property": "surface energy and band edges", "of": {"face": "(1 0 0)", "termination": "N, with Ga at 0.10 Å beneath it as cut"}, "method": {"name": "r²SCAN on a slab, with HSE06 for the band edges that are marked so", "program": "dft", "known_error": "In our tests on ten faces, ionisation energies were on average 0.4 eV off in HSE06 and 0.8 in r²SCAN, and up to 1.1 and 1.7 too low (MgO), and seven faces' affinities 0.3 and 0.4 eV off on average, and up to 0.9 and 1.2; the surface energy is untested."}, "notes": ["The cut breaks 13.1 Ga–N (1.95 Å) bonds per nm², for the two new faces together.", "The slab is bare and stoichiometric. A learned potential (PET-OMat) chose its cut and starting positions, from which r²SCAN relaxed it, with its middle held. A reconstruction may have been missed.", "The remaining notes are on the crystal's structure and ground state.", "The gap in r²SCAN is typically 20 to 30% too narrow, by our tests."], "structure": {"cell": {"a": 9.919, "b": 5.72, "c": 5.335}, "sites": [["In", "4a", 0, 0.1751, 0], ["Ga", "8b", 0.1705, 0.3366, 0.4968], ["N", "4a", 0, 0.1926, 0.5935], ["N", "8b", 0.1804, 0.3467, 0.1304]], "relaxed_in": "r²SCAN", "starting_structure": "a calculated one from the Materials Project", "slab": {"atoms": 60, "thickness_A": 24.8, "surface_cell": {"a": 5.33, "b": 5.72, "gamma": 90.0}}}, "values": {"surface_energy_J_per_m2": 1.83, "ionisation_energy_eV": 6.24, "electron_affinity_eV": 4.84, "ionisation_energy_hse06_eV": 6.66, "electron_affinity_hse06_eV": 4.5, "gap_at_face_eV": 1.39, "tensile_surface_stress_averaged_over_directions_N_per_m": -1.9, "outer_atoms_move_out_from_slab_middle_A": {"N": -0.02}}, "ground_state": {"method": "r²SCAN", "program": "dft", "energy_above_hull_meV_per_atom": 12, "magnetic_order": "none"}, "run_times": {"this_property": ["The learned potential PET-OMat, first guess at the structure, which DFT may not use (12 atoms): 8 s on 4 vCPUs (Intel Xeon).", "The learned potential PET-OMat, screening and relaxations of candidate slabs, 4 runs (at most 128 atoms): from 46 s (1 face) to 7.8 min (12 faces) on 16 vCPUs, summing to 11 min.", "r²SCAN relaxation in a fixed cell, 2 runs (cell with vacuum): 52 s (36 atoms, 9 k-points, 4 steps) and 71 s (48 atoms, 6 k-points, 5 steps) on 4 vCPUs (Intel Xeon).", "r²SCAN single point, 5 runs: from 5 s (12 atoms, 80 k-points) to 37 s (36 atoms, 16 k-points, cell with vacuum) on 4 vCPUs, summing to 94 s.", "r²SCAN relaxation in a fixed cell, 4 runs (cell with vacuum): from 14 s (36 atoms, 9 k-points, 5 steps) to 32 s (72 atoms, 6 k-points, 4 steps) on 16 vCPUs (AMD EPYC), summing to 92 s.", "r²SCAN single point, 3 runs (cell with vacuum): from 24 s (60 atoms, 16 k-points) to 30 s (72 atoms, 12 k-points) on 16 vCPUs (AMD EPYC), summing to 79 s.", "r²SCAN single point, 4 runs (cell with vacuum): from 21 s (36 atoms, 9 k-points) to 41 s (36 atoms, 16 k-points) on 4 vCPUs (AMD EPYC), summing to 2.0 min.", "r²SCAN single point with band energies, 3 runs (cell with vacuum): from 53 s (60 atoms, 16 k-points, bands at 28 k-points) to 66 s (72 atoms, 12 k-points, bands at 18 k-points) on 16 vCPUs (AMD EPYC), summing to 2.9 min.", "r²SCAN single point with band energies (12 atoms, 90 k-points, bands at 1 k-point): 10 s on 4 vCPUs (AMD EPYC).", "HSE06 single point (12 atoms, 90 k-points): 14 s on 16 vCPUs (AMD EPYC).", "HSE06 single point, 3 runs (cell with vacuum): from 50 s (36 atoms, 9 k-points) to 83 s (48 atoms, 6 k-points) on 16 vCPUs (AMD EPYC), summing to 3.1 min.", "r²SCAN single point with band energies (12 atoms, 60 k-points, bands at 1 k-point): 9 s on 4 vCPUs (AMD EPYC).", "Together these used 5.9 vCPU-hours.", "These runs were for 3 cuts of its faces together."]}}